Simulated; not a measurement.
{"formula": "AlVO4", "space_group": "I-4", "property": "Pockels effect", "method": {"name": "r²SCAN perturbation theory for χ⁽²⁾, the Raman tensors, the Born charges and the vibrations at Γ, in a clamped cell at 0 K and at low optical frequency", "program": "The DFT code, with our own scripts for combining those by Veithen, Gonze and Ghosez's formula", "known_error": "In our tests on ten bulk crystals with gaps over 1.5 eV in r²SCAN, a main entry was typically 16% from the measured one and 0.6 to 1.3 times it, but three or four times off against films of AlN and GaN, and other entries were rougher."}, "notes": ["r is in Voigt's notation, with x, y and z along a, b and c. Symmetry gives the entries that aren't listed, and all change sign in the inverted crystal.", "Each largest value is over all polarisations of the light and directions of the field. The field's sense, which isn't given, is the one that makes r positive, and its parts' signs follow that.", "A field E changes the refractive index n by −n³rE/2.", "The remaining notes are on the crystal's structure and ground state.", "In our tests on thirteen oxides of pentavalent V, the gap in r²SCAN was from 13% narrower than the measured one to 30% wider, and more often wider."], "caution": "The crystal's structure or ground state is in some doubt; see the notes after the results.", "values": {"largest_r_pm_per_V": 2.77, "largest_n3r_pm_per_V": 10.8, "largest_n3r_over_the_permittivity_along_the_field_pm_per_V": 2.41, "of_the_largest_r": {"light_polarised": "at θ = 52° from z and φ = 4° from x", "field": "at θ = 60° from z and φ = 3° from x", "electrons_part_pm_per_V": 2.11, "ions_part_pm_per_V": 0.66, "clamped_permittivity_along_the_field": 4.46, "vibrations_that_give_most": [{"frequency_cm-1": 906, "part_pm_per_V": -0.49, "kinetic_energy": "78% on O and 19% on V"}, {"frequency_cm-1": 358, "part_pm_per_V": 0.44, "kinetic_energy": "68% on O, 17% on Al and 14% on V"}, {"frequency_cm-1": 572, "part_pm_per_V": 0.3, "kinetic_energy": "61% on Al and 30% on V"}]}, "r_pm_per_V": {"r51": -2.45, "r13": -2.21, "r41": -0.31, "r63": -0.31}, "electrons_parts_pm_per_V": {"r51": -1.78, "r13": -1.78, "r41": -0.51, "r63": -0.51}, "ions_parts_pm_per_V": {"r51": -0.67, "r13": -0.42, "r41": 0.2, "r63": 0.21}, "refractive_indices_for_light_polarised": {"across c": 1.572, "along c": 1.574}}, "structure": {"cell": {"a": 5.547, "c": 7.937}, "sites": [["Al", "2a", 0, 0, 0], ["V", "2c", 0, 0.5, 0.25], ["O", "8g", 0.0438, 0.2536, 0.1267]], "relaxed_in": "r²SCAN", "starting_structure": "a calculated one from the Open Quantum Materials Database"}, "ground_state": {"method": "r²SCAN", "program": "dft", "energy_above_hull_meV_per_atom": 40, "magnetic_order": "none"}, "notes_on_the_results": {"notes": ["The electrons' response keeps r²SCAN's own gap, which is about 3.9 eV on its k-mesh, though a mesh can miss the band edges. The cell is clamped, as above its acoustic resonances, so the part that a piezoelectric strain adds is left out.", "The product n³r is largest for about the same light and field as r.", "The ratio of n³r to the clamped permittivity along the field is largest for about the same light and field as r.", "The remaining notes are on the crystal's structure and ground state.", "The crystal's relaxation moved far from the starting structure.", "The crystal lies 40 meV per atom above another structure of this formula, one from the Materials Project in space group P-1."]}, "run_times": {"this_property": ["r²SCAN DFPT Raman tensors and χ⁽²⁾ with their ground state (6 atoms, 3×3×3 k-mesh, 4×4×4 k-mesh for the density and further k-points of its own for the field's response): 17 s on 16 vCPUs (Intel Xeon).", "r²SCAN DFPT Γ-point phonons, permittivity and Born charges with their ground state (6 atoms, 4×4×4 k-mesh, further k-points of its own for the field's response): 20 s on 4 vCPUs (AMD EPYC).", "Together these used 5.9 vCPU-minutes."]}}